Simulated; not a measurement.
{"formula": "Mg2GeSiN4", "space_group": "Pmn2_1", "property": "self-trapping of a carrier as a small polaron", "of": {"carrier": "electron"}, "method": {"name": "r²SCAN supercell at one k-point, searched from several distortions in PBEsol, with the carrier's self-interaction avoided by taking its energy from an orbital of the distorted, neutral cell and its forces from a run with a twentieth of it, and corrected for the cell's size", "program": "VASP 6.6.1, with our DFT code for the permittivities, and pydefect 0.10.1 for the correction", "known_error": "In 34 cases in oxides and halides, of which only three were free holes, it agreed with measurement on whether a carrier traps itself."}, "notes": ["The supercell has 64 atoms, and its images lie 9.8 Å apart. In that cell, at one mean-value k-point, away from Γ, VASP relaxed one starting distortion with PBEsol, and then with r²SCAN the lowest that stayed localised. In r²SCAN, at that k-point, the undistorted cell's lowest empty orbital is 59% on N, 29% on Ge and 9% on Si, counting only what lies within spheres about the atoms, which would miss much of it if it is s-like. The electron's level is the energy of the lowest empty orbital of the distorted, neutral cell.", "A starting distortion around a single atom was calculated for Ge, and for no other element.", "The remaining notes are on the crystal's structure and ground state.", "The gap in r²SCAN is typically 20 to 30% too narrow, by our tests."], "structure": {"cell": {"a": 6.137, "b": 5.701, "c": 5.083}, "sites": [["Mg", "4b", 0.2497, 0.1688, 0], ["Ge", "2a", 0, 0.3494, 0.4904], ["Si", "2a", 0, 0.657, 0.99], ["N", "2a", 0, 0.377, 0.1261], ["N", "2a", 0, 0.6393, 0.6487], ["N", "4b", 0.2395, 0.8121, 0.0858]], "relaxed_in": "r²SCAN", "starting_structure": "a calculated one from the Alexandria database"}, "values": {"trapping_energy_eV": 0.0}, "ground_state": {"method": "r²SCAN", "program": "our DFT code", "energy_above_hull_meV_per_atom": 55, "magnetic_order": "none"}, "notes_on_the_results": {"notes": ["A localised electron is only metastable, and costs 0.35 eV more than a free one at the conduction-band bottom. So the trapping energy is given as 0. Its level lies 0.93 eV below that edge, and the distortion costs 1.28 eV.", "31% of its orbital is on one Ge, with 37% in all on two N nearby. The Ge's 4 bonds to N, of 1.85 to 1.91 Å, lengthen by between 0.06 and 0.16 Å.", "These energies already include pydefect's correction for the cell's small size, mostly for the ions' polarisation beyond it. It lowers the electron's energy by 0.23 eV and deepens its level by 0.46 eV, but those parts depend on the supercell, and only the totals belong to the crystal. The correction uses a high-frequency permittivity of 4.2 to 4.6 by axis, and a static permittivity of 7.2 to 9.1 by axis."]}, "run_times": {"this_property": ["Our DFT code, r²SCAN single point (16 atoms, 54 k-points): 10 s on 4 vCPUs (Intel Xeon 6975P-C).", "Our DFT code, r²SCAN DFPT Γ-point phonons, permittivity and Born charges with their ground state (16 atoms, 54 k-points, further k-points of its own for the field's response): 78 s on 4 vCPUs (AMD EPYC 9R45).", "pydefect, finite-size charge corrections, 2 runs: 2 to 3 s each on 4 vCPUs."]}}